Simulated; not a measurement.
{"formula": "Ba3YSb2O9", "space_group": "P-3m1", "property": "relaxed structure and formation energy", "method": {"name": "r²SCAN", "program": "dft", "known_error": "On oxides and halides in our tests, it missed measured formation enthalpies by 0.07 eV per atom and volumes by 1% on average. Its competing phases and elements may have used any of our builds. Put on one zero, their energies agreed within 0.13 meV per atom in nine of ten, but about one magnetic run in fifty ended in another state."}, "notes": ["A learned potential took the relaxation's first steps, and DFT finished it. No distortion of lower symmetry was looked for, except any that an order of spins or orbitals brings, so the crystal may be unstable against one.", "The values with spin–orbit coupling rest on a further run, with no atom moved. All the others leave it out.", "The hull is built from a list of measured and predicted phases of these elements, in the same method. Most of those were relaxed by a learned potential and then loosely by DFT, which in a few left the potential's cell as it was.", "In our tests the cohesive energies of 22 transition metals missed by 0.4 eV per atom on average, and a compound carries its elements' errors in proportion.", "The states at the Fermi level are averaged over about 0.1 eV.", "A label such as Ba1 counts that element's sites, in the structure's order.", "The formation energy is relative to bcc Ba, hcp Y (ferromagnetic in r²SCAN, unlike the real metal; the moments lower that metal by about 40 meV per Y atom), rhombohedral Sb and O₂ molecules.", "Our list of phases has no other structure of this formula, so none was compared."], "caution": "Some of these results are doubtful; see the notes after them.", "structure": {"cell": {"a": 5.985, "c": 7.308}, "sites": [["Ba", "1a", 0, 0, 0], ["Ba", "2d", "1/3", "2/3", 0.3282], ["Y", "1b", 0, 0, 0.5], ["Sb", "2d", "1/3", "2/3", 0.8324], ["O", "3e", 0.5, 0, 0], ["O", "6i", 0.1748, 0.8252, 0.6765]], "relaxed_in": "r²SCAN", "before_relaxation": {"source": "a calculated one from the Alexandria database", "space_group": "P-3m1", "cell": {"a": 6.048, "c": 7.396}, "sites": [["Ba", "1a", 0, 0, 0], ["Ba", "2d", "1/3", "2/3", 0.3272], ["Y", "1b", 0, 0, 0.5], ["Sb", "2d", "1/3", "2/3", 0.8319], ["O", "3e", 0.5, 0, 0], ["O", "6i", 0.1744, 0.8256, 0.6762]]}}, "values": {"formation_energy_eV_per_atom": -2.663, "energy_above_hull_meV_per_atom": 62, "cohesive_energy_eV_per_atom": 5.39, "band_gap_eV": 0.0, "states_at_fermi_level_per_eV_per_atom": 0.09, "unenhanced_sommerfeld_coefficient_mJ_per_K2_per_mol_of_atoms": 0.22, "density_g_per_cm3": 6.51, "volume_Å3_per_atom": 15.11, "magnetic_order": "none", "formation_energy_with_spin_orbit_eV_per_atom": -2.657, "band_gap_with_spin_orbit_eV": 0.0, "states_at_fermi_level_with_spin_orbit_per_eV_per_atom": 0.09, "dimensions_of_bonding": 3, "is_polar": false, "nearest_neighbours_Å": {"Sb–O": 2.0, "Y–O": 2.22, "Ba–O": 2.96}, "neighbours": {"Ba1": "12 O (6 at 2.98 and 6 at 2.99 Å) [BaO₁₂ cuboctahedron]", "Ba2": "12 O (3 at 2.96, 6 at 2.99 and 3 at 3.03 Å) [BaO₁₂ cuboctahedron]", "Y": "6 O at 2.22 Å [YO₆ octahedron]", "Sb": "6 O (3 at 2.00 and 3 at 2.12 Å) [SbO₆ octahedron]", "O1": "2 Sb at 2.12 Å (180° apart) and 4 Ba (2 at 2.96 and 2 at 2.99 Å)", "O2": "1 Sb at 2.00 Å, 1 Y at 2.22 Å and 4 Ba (1 at 2.98, 2 at 2.99 and 1 at 3.03 Å)"}, "shortest_distances_of_other_pairs_Å": {"Ba–Sb": 3.62, "Ba–Y": 3.65}, "lowest_mixture_of_other_formulas": [{"formula": "Ba2YSbO6", "space_group": "Fm-3m", "share_of_atoms": 0.667, "formation_energy_eV_per_atom": -2.953, "structure_is_from": "the Materials Project"}, {"formula": "Ba2Sb2O5", "space_group": "Pnma", "share_of_atoms": 0.15, "formation_energy_eV_per_atom": -2.276, "structure_is_from": "the Materials Project"}, {"formula": "BaSb2O6", "space_group": "P-31m", "share_of_atoms": 0.1, "formation_energy_eV_per_atom": -2.075, "structure_is_from": "the Materials Project"}, {"formula": "Ba4Sb2O9", "space_group": "P6_3/m", "share_of_atoms": 0.083, "formation_energy_eV_per_atom": -2.485, "structure_is_by_analogy": true}], "energy_above_that_mixture_meV_per_atom": 62}, "notes_on_the_results": {"notes": ["Through its 12 O, Ba1 shares faces with 6 Ba, 2 Y and 6 Sb, and corners with 12 Ba. Through its 12 O, Ba2 shares faces with 6 Ba, 3 Y and 5 Sb, and corners with 12 Ba. Through its 6 O, Y shares faces with 8 Ba, and corners with 6 Sb. Through its 6 O, Sb shares faces with 8 Ba, and corners with 3 Y and 3 Sb (Sb–O–Sb 180°).", "No lower state came from starting with parallel spins.", "Its Fermi level lies about 1.7 eV above a gap of about 1.5 eV, with 1 electron between them for every 15 atoms.", "By the formula's charges, its Sb has a partly filled s shell, so in the real crystal those ions may split into two valences and open a gap. In our tests BaBiO₃, SrBiO₃ and BiO₂ were metals with one Bi site, but had gaps in lower forms with two."]}, "run_times": {"relaxation_and_ground_state": ["The learned potential PET-MAD, first guess at the structure, which DFT may not use (15 atoms): 14 s on 4 vCPUs (AMD EPYC).", "r²SCAN single point, 4 runs (15 atoms): from 9 s (100 k-points, light settings) to 14 s (100 k-points, spin-polarised, light settings) on 4 vCPUs (AMD EPYC), summing to 47 s.", "r²SCAN single point (15 atoms, 525 k-points): 9 s on 16 vCPUs (AMD EPYC).", "r²SCAN relaxation (15 atoms, 240 k-points, 5 steps): 13 s on 16 vCPUs (AMD EPYC).", "r²SCAN single point with band energies (15 atoms, 243 k-points, bands at 117 k-points): 9 s on 16 vCPUs (Intel Xeon).", "r²SCAN single point with density of states (15 atoms, 100 k-points, 800-point k-mesh for the density of states): 12 s on 16 vCPUs (AMD EPYC).", "r²SCAN+SOC single point with density of states (15 atoms, 100 k-points, 800-point k-mesh for the density of states): 31 s on 16 vCPUs (AMD EPYC).", "Together these used 24 vCPU-minutes."]}}